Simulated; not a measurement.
{"formula": "YScO3", "space_group": "P6_3cm", "property": "point defect", "of": {"defect": "Cl on O's site", "site": ["O", "6c", 0.3588, 0, 0.4392]}, "method": {"name": "r²SCAN supercell at one k-point, searched from several starting structures in PBEsol, corrected for its size, and set against HSE06's band edges", "program": "VASP 6.6.1, with our DFT code for the band edges and the permittivity, and pydefect 0.10.1 for the correction"}, "notes": ["The remaining notes are on the crystal's structure and ground state.", "The gap in r²SCAN is typically 20 to 30% too narrow, by our tests."], "caution": "Some of these results are doubtful; see the notes after them.", "structure": {"cell": {"a": 6.168, "c": 12.178}, "sites": [["Y", "2a", 0, 0, 0], ["Y", "4b", "1/3", "2/3", 0.0382], ["Sc", "6c", 0.3337, 0, 0.2726], ["O", "2a", 0, 0, 0.2979], ["O", "4b", "1/3", "2/3", 0.2532], ["O", "6c", 0.3081, 0, 0.105], ["O", "6c", 0.3588, 0, 0.4392]], "relaxed_in": "r²SCAN", "starting_structure": "a calculated one from the Materials Project"}, "values": {"host_band_gap_eV": 4.88, "stable_charges": [1, 0], "further_charges_may_be_stable": true, "transition_levels": [{"charges": "+1/0", "above_valence_band_eV": null, "below_conduction_band_eV": null}], "formation_energy_with_fermi_level_at_valence_band_top_eV": {"+1": -2.6, "0": null}, "formation_energy_with_fermi_level_in_mid_gap_eV": -0.16, "growth_for_these_energies": {"favours_the_defect": "most", "chemical_potentials_from_elements_at_0_K_eV": {"Cl": -3.85, "O": -6.43}, "in_equilibrium_with": ["the phases into which the crystal would decompose, in its place", "elemental Sc", "solid Y₃ScO₆ (structure by analogy)", "solid YOCl from the Materials Project"]}, "unpaired_electrons": {"+1": 0, "0": 1}}, "ground_state": {"method": "r²SCAN", "program": "our DFT code", "energy_above_hull_meV_per_atom": 24, "magnetic_order": "none"}, "notes_on_the_results": {"notes": ["Charges from +1 to −1 were calculated, in a supercell of 90 atoms whose images lie 10.7 Å apart. There, at one mean-value k-point, away from Γ, VASP relaxed twelve defect structures with PBEsol, and then, with r²SCAN, the best at each charge that the defect held. A relaxation stops, often at its first step in the second functional, once it is predicted to gain under 4 meV more in the first or 8 meV in the second, and that gain is counted. One that runs out of steps may have up to 50 meV left. The size correction (after Kumagai and Oba) uses a static permittivity of 13.2 to 19.0 by axis. Of three sites it is on the one that is lowest at a charge of +1, by 0.92 and 1.07 eV in PBEsol. Its other charges were started only there, and on another site its levels may differ. Of the four sites that O has, only three were calculated.", "Aligned by the mean electrostatic potential, HSE06's valence-band top lies 0.72 eV below r²SCAN's, and its conduction-band bottom 0.50 eV above r²SCAN's, whose gap is 3.66 eV with the supercell's settings. Unless it is said below, a deep level stays put while those edges move, so its depth changes by that edge's shift.", "It isn't known whether the defect can turn negative.", "At a charge of +1, it has 1 Sc at 2.38 Å, 3 Y at 2.59 to 2.73 Å and 1 O at 2.83 Å, where O had 1 Sc at 2.03 Å, 3 Y at 2.32 Å and 1 O at 2.88 Å, and lies 0.3 Å off the site. At a charge of 0 the defect has the localised electron. It is shared by two Sc, which close from 3.57 to 3.36 Å and hold 26% and 22% of its orbital.", "These energies put the crystal 24 meV per atom above its competing phases of other formulas, which is within the functional's error, so it is taken as level with them, which narrows the chemical potentials' range or fixes them.", "The following capture's numbers are only for information, and aren't settled, since the energy of one of its two charges isn't. At a charge of 0 the defect can capture a hole from the valence-band top, which frees 4.28 eV. The atoms then move, by 1.9 amu^½ Å in mass-weighted distance, and give 1.01 eV to phonons, so the emission peaks at 3.27 eV. Of that relaxation, 0.31 eV is the correction for the cell's size, mostly for the ions' polarisation beyond it. The motion and its forces are only those within the cell. By the forces that set off that motion, the phonons' mean energy is 61 meV, and so the Huang–Rhys factor is 17. That makes the band 0.58 eV wide at half its height in the cold, and 0.64 eV at 300 K. The two states' parabolas cross 2.6 eV up, which is the classical barrier to capture without light. Any error in HSE06's gap passes into these energies.", "At a charge of −1 the extra electrons spread widely from each of the search's usual starting structures that settled in PBEsol, whose conduction band lies too low. So four distorted starting structures were relaxed again at a k-point where that band lies 0.42 eV higher. None gave a settled structure with those electrons localised in the gap. A DX centre isn't ruled out.", "At a charge of 0 the electron is loosely trapped. In our tests such ones came out up to 1.1 eV deeper than in HSE06, so that charge's energy and levels aren't settled.", "These numbers aren't settled, and are only for information. With the Fermi level at the valence-band top, the formation energy came out at 1.69 eV at a charge of 0. A localised carrier's energy is from an orbital of the distorted cell without it, and moves with its band edge from r²SCAN to HSE06. Counted from the valence-band top, the runs put the level (+1/0) at 4.28 eV.", "Cl₂ and O₂ are taken as no richer than at 1000 K and 1 bar, and all else is at 0 K. With the Fermi level less than 2.60 eV above the valence-band top its energy is below zero, so it would form until it had pushed the Fermi level back. The supercell's shape and volume were held, and the strain around this Cl reaches its images, so the formation energies may be too high or too low.", "Only the nearest neighbours are listed, so longer bonds may be left out. HSE06 often makes so wide a gap too narrow, by a few tenths of an eV or, in the widest, by over 2 eV, so levels may lie further from one edge or both than is given, and one just inside the true gap may be missed. The edges' error also passes into the formation energies of charged states, and of those with a shallow or localised carrier.", "The remaining notes are on the crystal's structure and ground state.", "Another structure of this formula, one from the Materials Project in space group Pnma, lies 9 meV per atom below the crystal."], "on_the_method": {"known_error": "Twenty donors' levels were 0.15 eV from measured ones on average, but the seven deeper than 0.1 eV were 0.4 off and the worst 1.4; formation energies were 0.5 eV off for Schottky and Frenkel pairs, nearly all in halides, and a like calculation of neutral oxygen vacancies was 0.8 eV off."}}, "run_times": {"this_property": ["Our DFT code, r²SCAN single point (30 atoms, 32 k-points): 16 s on 4 vCPUs (AMD EPYC).", "Our DFT code, HSE06 single point with band energies (30 atoms, 18 k-points, bands at 1 k-point): 80 s on 16 vCPUs (AMD EPYC).", "Our DFT code, r²SCAN single point with band energies (30 atoms, 75 k-points, bands at 4 k-points): 20 s on 4 vCPUs (AMD EPYC).", "Our DFT code, r²SCAN DFPT Γ-point phonons, permittivity and Born charges with their ground state (30 atoms, 32 k-points, further k-points of its own for the field's response): 98 s on 16 vCPUs (AMD EPYC).", "pydefect, finite-size charge corrections, 15 runs: 2 to 3 s each on 4 vCPUs (AMD EPYC), summing to 37 s.", "Its runs, timed or not, include those on the perfect crystal, and any on an element, but not those behind its hull of competing phases."]}}